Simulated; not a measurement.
{"formula": "PbGaO(BO3)", "space_group": "Pnma", "property": "phonon spectrum", "method": {"name": "harmonic phonons by finite displacements in r²SCAN", "program": "The DFT code for the forces and phonopy 4.13 for the interpolation, with our own scripts for the force constants and sums", "known_error": "In our tests of r²SCAN on insulators without moments, the highest optical frequency at Γ, without any longitudinal shift, was typically 1.3% from the measured one (91 crystals) and the entropy at 298 K 1.2% (62), with nine in ten within about 6 and 4%, but one soft polar mode was 30% too low."}, "notes": ["The force constants are from frozen waves at 8 distinct wavevectors, on a superlattice that is at least 11 Å across.", "The LO–TO splitting is from Born charges and ε∞ found by perturbation theory with r²SCAN.", "The optical frequencies at Γ are without the shift of the longitudinal modes.", "The sums over the modes are given whether or not the crystal survives to each temperature, and leave out anharmonicity and thermal expansion.", "An instability between the calculated wavevectors could be missed, as could a weak one to a uniform strain.", "The Debye temperature is that of a Debye spectrum with the same mean frequency, and can lie far from the usual one, which rests on the sound waves.", "The dispersion's lines are in the reciprocal axes of the conventional cell, and run from Γ up to the wave that doubles the primitive cell. A point with * is interpolated, which is least sure for the lowest branches, and can make a real mode imaginary. At ζ = 0 the longitudinal modes have their shift for that direction.", "Wavevectors q are in the reciprocal axes of the conventional cell.", "The vibrations are calculated without spin–orbit coupling, which can shift them with such heavy atoms.", "The remaining notes are on the crystal's structure and ground state.", "The gap in r²SCAN is typically 20 to 30% too narrow, by our tests.", "With spin–orbit coupling a gap in r²SCAN is usually too narrow, so it needn't be nearer the real one than the gap without."], "structure": {"cell": {"a": 7.093, "b": 5.902, "c": 8.223}, "sites": [["Pb", "4c", 0.0692, 0.25, 0.3599], ["Ga", "4a", 0, 0, 0], ["B", "4c", 0.2761, 0.25, 0.7634], ["O", "4c", 0.1748, 0.25, 0.9063], ["O", "4c", 0.4004, 0.25, 0.3845], ["O", "8d", 0.1716, 0.5474, 0.1924]], "relaxed_in": "r²SCAN", "starting_structure": "a measured one from the Crystallography Open Database"}, "values": {"has_imaginary_modes": false, "highest_frequency_cm-1": 1341, "optical_frequencies_at_gamma_cm-1": [55, 56, 71, 72, 74, 79, 84, 96, 97, 102, 103, 114, 137, 140, 144, 165, 171, 176, 195, 201, 202, 203, 206, 235, 237, 241, 255, 281, 282, 286, 293, 301, 302, 307, 308, 311, 315, 318, 335, 346, 346, 362, 366, 378, 379, 387, 434, 458, 472, 516, 517, 547, 567, 578, 581, 601, 601, 634, 639, 648, 649, 650, 652, 667, 680, 706, 706, 724, 733, 940, 946, 953, 954, 1225, 1227, 1230, 1233, 1235, 1258, 1260, 1314], "highest_longitudinal_frequency_at_gamma_cm-1": 1341, "frequencies_at_zone_boundary_cm-1": {"q = (1/2, 0, 1/2)": [38, 38, 56, 56, 65, 65, 76, 76, 77, 77, 89, 89, 113, 113, 126, 126, 142, 142, 180, 180, 182, 182, 199, 199, 200, 200, 218, 218, 275, 275, 285, 285, 285, 285, 298, 298, 307, 307, 309, 309, 344, 344, 354, 354, 360, 360, 374, 374, 422, 422, 473, 473, 533, 533, 541, 541, 590, 590, 598, 598, 648, 648, 651, 651, 659, 659, 665, 665, 715, 715, 725, 725, 948, 948, 950, 950, 1230, 1230, 1232, 1232, 1256, 1256, 1292, 1292], "q = (0, 0, 1/2)": [47, 47, 53, 53, 65, 65, 69, 69, 87, 87, 90, 90, 108, 108, 122, 122, 142, 142, 177, 177, 182, 182, 193, 193, 196, 196, 222, 222, 280, 280, 281, 281, 291, 291, 302, 302, 303, 303, 310, 310, 338, 338, 353, 353, 378, 378, 381, 381, 402, 402, 483, 483, 533, 533, 540, 540, 598, 598, 599, 599, 641, 641, 645, 645, 652, 652, 674, 674, 706, 706, 733, 733, 947, 947, 950, 950, 1229, 1229, 1232, 1232, 1243, 1243, 1310, 1310], "q = (1/2, 0, 0)": [49, 49, 52, 52, 65, 65, 71, 71, 80, 80, 87, 87, 112, 112, 139, 139, 140, 140, 177, 177, 184, 184, 195, 195, 203, 203, 225, 225, 260, 260, 283, 283, 291, 291, 301, 301, 304, 304, 312, 312, 348, 348, 361, 361, 371, 371, 372, 372, 420, 420, 474, 474, 536, 536, 544, 544, 589, 589, 591, 591, 647, 647, 650, 650, 656, 656, 668, 668, 714, 714, 727, 727, 943, 943, 954, 954, 1227, 1227, 1234, 1234, 1244, 1244, 1301, 1301], "q = (0, 1/2, 0)": [52, 52, 64, 64, 64, 64, 87, 87, 89, 89, 94, 94, 127, 127, 129, 129, 159, 159, 175, 175, 196, 196, 210, 210, 220, 220, 236, 236, 250, 250, 261, 261, 274, 274, 292, 292, 295, 295, 322, 322, 328, 328, 340, 340, 374, 374, 386, 386, 410, 410, 469, 469, 547, 547, 555, 555, 587, 587, 610, 610, 639, 639, 647, 647, 659, 659, 664, 664, 705, 705, 725, 725, 946, 946, 950, 950, 1226, 1226, 1233, 1233, 1286, 1286, 1308, 1308], "q = (0, 1/2, 1/2)": [53, 53, 56, 56, 61, 61, 88, 88, 94, 94, 101, 101, 124, 124, 127, 127, 145, 145, 177, 177, 202, 202, 215, 215, 215, 215, 247, 247, 250, 250, 253, 253, 273, 273, 282, 282, 302, 302, 309, 309, 330, 330, 353, 353, 371, 371, 389, 389, 400, 400, 478, 478, 533, 533, 565, 565, 596, 596, 596, 596, 637, 637, 650, 650, 659, 659, 668, 668, 705, 705, 725, 725, 946, 946, 950, 950, 1222, 1222, 1244, 1244, 1255, 1255, 1333, 1333], "q = (1/2, 1/2, 1/2)": [60, 60, 60, 60, 72, 72, 72, 72, 98, 98, 98, 98, 129, 129, 129, 129, 159, 159, 159, 159, 209, 209, 209, 209, 223, 223, 223, 223, 251, 251, 251, 251, 290, 290, 290, 290, 313, 313, 313, 313, 323, 323, 323, 323, 377, 377, 377, 377, 451, 451, 451, 451, 550, 550, 550, 550, 595, 595, 595, 595, 645, 645, 645, 645, 663, 663, 663, 663, 715, 715, 715, 715, 948, 948, 948, 948, 1233, 1233, 1233, 1233, 1286, 1286, 1286, 1286], "q = (1/2, 1/2, 0)": [62, 62, 62, 62, 71, 71, 71, 71, 94, 94, 94, 94, 129, 129, 129, 129, 166, 166, 166, 166, 207, 207, 207, 207, 221, 221, 221, 221, 251, 251, 251, 251, 290, 290, 290, 290, 312, 312, 312, 312, 332, 332, 332, 332, 382, 382, 382, 382, 440, 440, 440, 440, 554, 554, 554, 554, 595, 595, 595, 595, 646, 646, 646, 646, 661, 661, 661, 661, 715, 715, 715, 715, 948, 948, 948, 948, 1238, 1238, 1238, 1238, 1281, 1281, 1281, 1281]}, "dispersion_cm-1": {"(ζ, 0, 0)": {"ζ = 0": [0, 0, 0, 55, 56, 71, 72, 74, 82, 84, 96, 97, 102, 114, 127, 137, 140, 144, 165, 171, 176, 195, 201, 202, 203, 206, 235, 237, 248, 255, 281, 282, 286, 301, 302, 307, 308, 311, 315, 318, 324, 346, 346, 362, 366, 378, 379, 387, 398, 458, 469, 472, 516, 517, 547, 567, 578, 581, 601, 616, 634, 639, 649, 650, 652, 652, 667, 680, 706, 722, 724, 733, 940, 946, 953, 954, 1225, 1227, 1230, 1233, 1235, 1260, 1293, 1314], "ζ = 1/4*": [30, 33, 34, 55, 63, 71, 72, 76, 76, 78, 91, 94, 105, 115, 131, 138, 142, 142, 169, 174, 178, 192, 197, 199, 199, 215, 225, 231, 249, 262, 276, 287, 289, 298, 301, 306, 307, 307, 313, 315, 330, 350, 356, 361, 365, 372, 377, 384, 402, 443, 470, 475, 523, 525, 544, 566, 574, 584, 597, 609, 639, 645, 649, 650, 653, 656, 664, 677, 708, 721, 724, 731, 941, 945, 953, 954, 1225, 1229, 1232, 1234, 1235, 1256, 1295, 1310], "ζ = 1/2": [49, 49, 52, 52, 65, 65, 71, 71, 80, 80, 87, 87, 112, 112, 139, 139, 140, 140, 177, 177, 184, 184, 195, 195, 203, 203, 225, 225, 260, 260, 283, 283, 291, 291, 301, 301, 304, 304, 312, 312, 348, 348, 361, 361, 371, 371, 372, 372, 420, 420, 474, 474, 536, 536, 544, 544, 589, 589, 591, 591, 647, 647, 650, 650, 656, 656, 668, 668, 714, 714, 727, 727, 943, 943, 954, 954, 1227, 1227, 1234, 1234, 1244, 1244, 1301, 1301]}, "(0, ζ, 0)": {"ζ = 0": [0, 0, 0, 55, 56, 71, 72, 74, 79, 84, 96, 97, 102, 103, 114, 140, 144, 148, 165, 171, 183, 195, 201, 202, 203, 210, 235, 237, 241, 255, 281, 282, 286, 293, 301, 302, 307, 311, 315, 318, 335, 346, 346, 362, 366, 377, 379, 387, 391, 434, 458, 472, 516, 517, 547, 567, 578, 581, 601, 629, 634, 639, 648, 649, 652, 652, 667, 680, 706, 706, 724, 733, 940, 946, 953, 954, 1225, 1227, 1230, 1233, 1258, 1260, 1314, 1341], "ζ = 1/4*": [34, 41, 54, 55, 61, 68, 76, 86, 86, 94, 100, 104, 110, 111, 112, 133, 148, 158, 159, 171, 196, 199, 201, 208, 213, 220, 225, 235, 241, 250, 274, 280, 283, 286, 298, 298, 300, 311, 317, 319, 322, 335, 339, 365, 367, 370, 381, 382, 402, 425, 463, 470, 524, 542, 548, 566, 577, 592, 596, 624, 634, 646, 647, 648, 650, 658, 661, 676, 705, 706, 724, 729, 942, 947, 951, 953, 1225, 1228, 1229, 1234, 1268, 1275, 1305, 1333], "ζ = 1/2": [52, 52, 64, 64, 64, 64, 87, 87, 89, 89, 94, 94, 127, 127, 129, 129, 159, 159, 175, 175, 196, 196, 210, 210, 220, 220, 236, 236, 250, 250, 261, 261, 274, 274, 292, 292, 295, 295, 322, 322, 328, 328, 340, 340, 374, 374, 386, 386, 410, 410, 469, 469, 547, 547, 555, 555, 587, 587, 610, 610, 639, 639, 647, 647, 659, 659, 664, 664, 705, 705, 725, 725, 946, 946, 950, 950, 1226, 1226, 1233, 1233, 1286, 1286, 1308, 1308]}, "(0, 0, ζ)": {"ζ = 0": [0, 0, 0, 55, 56, 71, 72, 74, 79, 86, 96, 97, 102, 103, 114, 137, 140, 144, 168, 171, 176, 195, 201, 202, 203, 206, 235, 237, 241, 271, 281, 282, 286, 293, 301, 302, 308, 311, 315, 316, 331, 335, 346, 346, 362, 378, 379, 387, 417, 434, 458, 492, 516, 517, 547, 578, 581, 599, 601, 601, 636, 639, 648, 649, 650, 652, 667, 680, 706, 706, 732, 733, 940, 946, 953, 954, 1225, 1227, 1230, 1233, 1235, 1258, 1307, 1314], "ζ = 1/4*": [29, 31, 41, 55, 58, 67, 70, 77, 78, 87, 94, 95, 104, 108, 112, 135, 139, 143, 171, 174, 177, 190, 191, 197, 199, 214, 221, 230, 257, 274, 283, 284, 291, 294, 297, 300, 307, 310, 312, 315, 334, 336, 348, 358, 359, 378, 378, 389, 408, 419, 470, 490, 522, 523, 543, 561, 592, 599, 600, 600, 637, 641, 645, 648, 651, 652, 670, 678, 706, 706, 732, 733, 942, 947, 951, 953, 1226, 1231, 1232, 1232, 1234, 1254, 1308, 1313], "ζ = 1/2": [47, 47, 53, 53, 65, 65, 69, 69, 87, 87, 90, 90, 108, 108, 122, 122, 142, 142, 177, 177, 182, 182, 193, 193, 196, 196, 222, 222, 280, 280, 281, 281, 291, 291, 302, 302, 303, 303, 310, 310, 338, 338, 353, 353, 378, 378, 381, 381, 402, 402, 483, 483, 533, 533, 540, 540, 598, 598, 599, 599, 641, 641, 645, 645, 652, 652, 674, 674, 706, 706, 733, 733, 947, 947, 950, 950, 1229, 1229, 1232, 1232, 1243, 1243, 1310, 1310]}}, "density_of_states": {"bin_width_cm-1": 100, "percent_of_modes": [13, 14, 16, 14, 5, 8, 11, 5, 0, 5, 0, 0, 8, 1]}, "mean_frequency_cm-1": 456, "mean_frequency_by_element_cm-1": {"Pb": 91, "Ga": 228, "B": 892, "O": 494}, "debye_temperature_of_the_mean_frequency_K": 874, "widest_gap_cm-1": 268, "branch_groups": [{"branches": 52, "range_cm-1": [0, 492], "kinetic_energy_percent": {"O": 51, "Pb": 23, "Ga": 22}}, {"branches": 16, "range_cm-1": [516, 680], "kinetic_energy_percent": {"O": 90}}, {"branches": 4, "range_cm-1": [705, 733], "kinetic_energy_percent": {"B": 75, "O": 25}}, {"branches": 4, "range_cm-1": [940, 954], "kinetic_energy_percent": {"O": 100}}, {"branches": 8, "range_cm-1": [1222, 1341], "kinetic_energy_percent": {"B": 74, "O": 26}}], "zero_point_energy_meV_per_atom": 84.7, "vibrational_free_energy_meV_per_atom": {"50 K": 84, "100 K": 82, "200 K": 73, "298 K": 56, "600 K": -27, "1000 K": -189}, "vibrational_entropy_J_per_K_mol_atoms": {"50 K": 2.0, "100 K": 5.8, "200 K": 13.1, "298 K": 19.2, "600 K": 32.9, "1000 K": 44.6}, "isochoric_heat_capacity_J_per_K_mol_atoms": {"50 K": 3.5, "100 K": 7.7, "200 K": 13.5, "298 K": 17.1, "600 K": 21.8, "1000 K": 23.7}, "isochoric_specific_heat_at_298_K_J_per_g_K": 0.34, "mean_on_site_force_constant_N_per_m": {"Pb": 144, "Ga": 284, "B": 604, "O": 302}, "rms_displacement_along_one_axis_at_298_K_Å": {"Pb": 0.088, "Ga": 0.077, "B": 0.078, "O": 0.088}, "rms_displacement_along_one_axis_at_0_K_Å": {"Pb": 0.033, "Ga": 0.038, "B": 0.052, "O": 0.055}, "rms_displacement_by_axis_at_298_K_Å": {"Pb": {"a": 0.093, "b": 0.093, "c": 0.076}, "Ga": {"a": 0.089, "b": 0.062, "c": 0.077}, "B": {"a": 0.085, "b": 0.069, "c": 0.08}, "O": {"a": 0.102, "b": 0.071, "c": 0.088}}}, "ground_state": {"method": "r²SCAN", "program": "dft", "energy_above_hull_meV_per_atom": 0, "magnetic_order": "none"}, "notes_on_the_results": {"notes": ["The zone's boundary is listed only where a wave doubles the cell. The softest mode there has 61% of its kinetic energy on Pb, 22% on Ga and 15% on O."]}, "run_times": {"this_property": ["r²SCAN single point (28 atoms, 32 k-points): 15 s on 4 vCPUs (AMD EPYC).", "r²SCAN single point, 112 runs: from 7 s (28 atoms, 32 k-points) to 24 s (56 atoms, 16 k-points) on 16 vCPUs, summing to 28 min.", "r²SCAN DFPT permittivity and Born charges with their ground state (28 atoms, 36 k-points, further k-points of its own for the field's response): 19 s on 16 vCPUs (AMD EPYC).", "phonopy, phonon spectrum and thermal properties from given force constants (28 atoms): 6 s on 4 vCPUs (AMD EPYC).", "phonopy, phonon density of states from given force constants (28 atoms): 3 s on 4 vCPUs (AMD EPYC).", "phonopy, phonon dispersion from given force constants (28 atoms): 2 s on 4 vCPUs (AMD EPYC).", "Together these used 7.7 vCPU-hours."]}}